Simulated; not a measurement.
{"formula": "Ti3Ni2Au", "space_group": "P-3m1", "property": "Bader charges", "method": {"name": "r²SCAN, with Bader's analysis of the density", "program": "our DFT code", "known_error": "In our tests on over 100 crystals, our DFT code's and VASP's mean charges of an element differed by 0.01 e in the median, and by about 0.3 e at most, in perchlorates, where our DFT code's match a calculation with all the electrons."}, "notes": ["Sites are numbered by element in the order of the structure's list, and are given only where an element's atoms differ by 0.05 e or more.", "A Bader charge is not an oxidation state: in a salt it's usually smaller, and in an alloy it also counts how the atoms share the space.", "Our own script averages the atoms' charges, and gives any maximum of the density on a bond between two like atoms of a non-metal or metalloid to those atoms.", "Electrons between the atoms, as in an electride, count as an atom's unless the density has a maximum there.", "The values leave out spin–orbit coupling.", "The remaining notes are on the crystal's structure and ground state.", "r²SCAN can give a metal moments that are too large, or that the real one lacks, and can choose the wrong order."], "structure": {"cell": {"a": 4.281, "c": 5.414}, "sites": [["Ti", "1a", 0, 0, 0], ["Ti", "2d", "1/3", "2/3", 0.2365], ["Ni", "2d", "1/3", "2/3", 0.7399], ["Au", "1b", 0, 0, 0.5]], "relaxed_in": "r²SCAN", "starting_structure": "a calculated one from the Alexandria database"}, "values": {"mean_charges_e": {"Ti": 1.24, "Ni": -1.09, "Au": -1.53}, "charges_of_unlike_sites_e": {"Ti1": 1.1, "Ti2": 1.31}, "mean_basin_volumes_Å3": {"Ti": 10.5, "Ni": 16.2, "Au": 21.9}}, "ground_state": {"method": "r²SCAN", "program": "our DFT code", "energy_above_hull_meV_per_atom": 48, "magnetic_order": "antiferromagnetic"}, "run_times": {"this_property": ["Our DFT code, r²SCAN single point with Bader charges (12 atoms, 576 k-points, spin-polarised): 19 s on 16 vCPUs (AMD EPYC)."]}}